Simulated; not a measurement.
{"formula": "BaSnI4", "space_group": "C2/m", "property": "refractive index and optical absorption", "method": {"name": "r²SCAN+rVV10 by independent particles, moved to HSE06's gap, without excitons, local fields, phonons or spin–orbit coupling", "program": "dft", "known_error": "In our tests on 54 crystals with direct gaps over 1.2 eV, it missed the refractive index measured below the gap by 3% on average, while Abbe numbers were about a quarter too high, and absorption near the edge was often only half the measured."}, "notes": ["Local fields would lower the index and the absorption most for light polarised perpendicular to its layers. In our tests on four layered semiconductors, that index less the one within the layers was 0.2 to 0.6 too high, so a large birefringence may be half the real one, and a small one many times too small or of the wrong sign. If p, d or f levels of I form a band edge, spin–orbit coupling mixes them, which can shrink the spread between polarisations.", "The onsets share the error of HSE06's gap. In our tests on 31 oxides and halides of Zn, Cd, Ga, In, Ge, Sn or Sb, HSE06's gap was nearly always narrower than the measured one, by 0.55 eV on average.", "Coordinates of k are in the reciprocal axes of the conventional cell.", "The remaining notes are on the crystal's structure and ground state.", "The gap of a halide in r²SCAN+rVV10 is typically 25 to 35% too narrow, by our tests.", "With spin–orbit coupling a gap in r²SCAN+rVV10 is usually too narrow, so it needn't be nearer the real one than the gap without."], "caution": "Some of these results are doubtful; see the notes after them.", "values": {"refractive_index_at_long_wavelengths": 2.21, "electronic_permittivity": 4.88, "refractive_index_at_589_nm": 2.36, "refractive_index_at_589_nm_by_polarisation": {"perpendicular to the bc plane": 2.3, "along c": 2.37, "along b": 2.41}, "birefringence_at_long_wavelengths": 0.085, "birefringence_at_589_nm": 0.111, "abbe_number": 9.7, "onset_of_direct_absorption_at_1_per_μm_eV": 3.02, "onset_above_band_gap_eV": 0.27, "onset_of_direct_absorption_at_10_per_μm_eV": 3.58, "direct_absorption_at_589_nm_per_μm": 0, "efficiency_of_an_ideal_solar_cell_0.5_μm_thick_by_direct_absorption_percent": 3.9}, "structure": {"cell": {"a": 16.257, "b": 4.757, "c": 8.39, "beta": 121.74}, "sites": [["Ba", "2a", 0, 0, 0], ["Sn", "2d", 0, 0.5, 0.5], ["I", "4i", 0.1299, 0, 0.4839], ["I", "4i", 0.3675, 0, 0.0565]], "relaxed_in": "r²SCAN+rVV10", "starting_structure": "a calculated one from the Alexandria database"}, "ground_state": {"method": "r²SCAN+rVV10", "program": "dft", "energy_above_hull_meV_per_atom": 66, "magnetic_order": "none"}, "notes_on_the_results": {"notes": ["Every transition is moved up by 0.42 eV, which makes the least direct gap 3.00 eV, as in HSE06. The band gap in HSE06 is 2.75 eV, and without phonons nothing is absorbed between the two.", "The transition across r²SCAN+rVV10's least direct gap, at the zone-boundary point k = (1, 0, −0.5), is allowed: its Kane energy 2|p|²/m is 1.18 eV, as a mean over polarisations.", "Some polarisation reaches 1 per μm at 3.00 eV, and at 3.53 eV all of them do, a spread of 0.54 eV. The first polarisation lies at 19° from a and the last nearly perpendicular to the ab plane, 79° apart.", "Up to 10 eV, the mean ε₂, smoothed by 0.1 eV, has peaks of 9.5 at 4.2 eV, 8.2 at 5.2 eV and 5.2 at 7.8 eV.", "Sunlight (AM1.5G) offers 3.5 mA/cm² above the band gap of 2.75 eV, of which a film 500 nm thick on a mirror, with no reflection at its front, absorbs 1.7 by direct transitions. With only the radiative loss of a perfect absorber with that gap, a film's efficiency would be 3.9%.", "Spin–orbit coupling, which is left out, narrows the least direct gap by 0.17 eV, and may move the onsets by as much."]}, "run_times": {"this_property": ["HSE06 single point with band energies (6 atoms, 45 k-points, bands at 7 k-points): 42 s on 16 vCPUs (Intel Xeon).", "r²SCAN+rVV10 single point with independent-particle optics (6 atoms, 60 k-points, 30-point k-mesh for the optics, 97 bands, k·p interpolation between the k-points): 56 s on 4 vCPUs (Intel Xeon).", "r²SCAN+rVV10 single point with independent-particle optics (6 atoms, 60 k-points, 1 k-point for the optics, 23 empty bands): 36 s on 4 vCPUs (Intel Xeon).", "Together these used 17 vCPU-minutes."]}}